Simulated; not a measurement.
{"formula": "CrV2Te6", "space_group": "C2/m", "property": "electric field gradients and quadrupole couplings", "method": {"name": "r²SCAN+rVV10", "program": "dft", "known_error": "In our tests on 74 crystals, none a known magnet or with a U, 83 quadrupole couplings lay typically 10% from the measured ones, but small ones can be far off, and in four salts with nearly degenerate d orbitals Fe's Mössbauer splittings were mostly 1.6 to 3 times too large."}, "notes": ["The gradients are for atoms at rest. Vzz is the tensor's principal value of largest size. A coupling is the size of eQVzz/h, for the isotope's tabulated quadrupole moment Q (Stone, IAEA, INDC(NDS)-0833, 2021). A site's number counts its element's sites in the structure's order.", "Spin–orbit coupling is left out, which can move the gradients at and beside Te. In our tests it moved some heavy elements' by next to nothing, and Bi's in Bi₂Se₃ by over half.", "The gradients are those of the magnetic state, whose order, uneven filling of the orbitals or slight distortion can give a site a gradient or an asymmetry that the structure's symmetry forbids. Where it makes a site's atoms differ, the largest is given. An NQR line leaves out the hyperfine field of that order, which would split it.", "The remaining notes are on the crystal's structure and ground state.", "r²SCAN+rVV10 can give a metal moments that are too large, or that the real one lacks, and can choose the wrong order."], "caution": "Some of these results are doubtful; see the notes after them.", "values": {"sites": {"V": {"Vzz_1e21_V_per_m2": 2.99, "asymmetry": 0.97, "isotope": "51V", "quadrupole_coupling_size_MHz": 3.76, "highest_NQR_line_MHz": 0.723}, "Cr": {"Vzz_1e21_V_per_m2": -1.12, "asymmetry": 0.68, "isotope": "53Cr", "quadrupole_coupling_size_MHz": 4.06, "highest_NQR_line_MHz": 2.18}, "Te1": {"Vzz_1e21_V_per_m2": -13.6, "asymmetry": 0.76}, "Te2": {"Vzz_1e21_V_per_m2": -16.2, "asymmetry": 0.17}, "Te3": {"Vzz_1e21_V_per_m2": -13.7, "asymmetry": 0.35}}}, "structure": {"cell": {"a": 17.165, "b": 3.655, "c": 7.945, "beta": 107.15}, "sites": [["V", "4i", 0.3238, 0, 0.6469], ["Cr", "2a", 0, 0, 0], ["Te", "4i", 0.1649, 0, 0.0932], ["Te", "4i", 0.1626, 0, 0.5935], ["Te", "4i", 0.5072, 0, 0.2519]], "relaxed_in": "r²SCAN+rVV10", "starting_structure": "a guess, made by putting other elements into a known structure and scaling its cell"}, "ground_state": {"method": "r²SCAN+rVV10", "program": "dft", "energy_above_hull_meV_per_atom": 79, "magnetic_order": "ferromagnetic", "kind_of_order_is_decided_in_this_method": false}, "notes_on_the_results": {"notes": ["By Löwdin's projections, V's d orbitals hold 3.87 electrons, and dxy + dx²−y² − (dxz + dyz)/2 − dz² is +0.12, with z along the axis of Vzz. These counts move charge from anions to cations, so they compare only between sites with like neighbours, and to about 0.03 electron. A positive imbalance makes Vzz more positive, but uneven p orbitals, which aren't counted, often outweigh it.", "At Cr, Te1, Te2 and Te3, a coarser mesh of k-points may change the gradient by up to a quarter, or by 0.04 × 10²¹ V/m² where it is small.", "Where the asymmetry is near 1, Vzz's sign and axis say little.", "The remaining notes are on the crystal's structure and ground state.", "The crystal's relaxation moved far from the starting structure.", "Another structure of this formula, one from OQMD in space group C2/m too but with its atoms arranged differently, lies 12 meV per atom below the crystal.", "The magnetic order is undecided, since the lowest states are too close to rank with confidence."]}, "run_times": {"this_property": ["r²SCAN+rVV10 single point with electric field gradients, 2 runs (9 atoms, spin-polarised): 2.2 min (864 k-points) and 4.3 min (1,728 k-points) on 16 vCPUs (Intel Xeon).", "r²SCAN+rVV10 single point (9 atoms, 450 k-points, spin-polarised): 2.3 min on 16 vCPUs (Intel Xeon).", "Together these used 2.4 vCPU-hours."]}}